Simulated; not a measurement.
{"formula": "CdAlSbS", "space_group": "R3m", "property": "point defect", "of": {"defect": "Si on Al's site"}, "method": {"name": "DD-RSH-CAM supercell at one k-point, with the atoms held where r²SCAN+rVV10 left them after a search in PBEsol, and corrected for its size", "program": "VASP 6.6.1, with our DFT code for the band gap and the permittivities, and pydefect 0.10.1 for the correction", "known_error": "Seventeen donors' levels were 0.19 eV from measured ones on average, but the six deeper than 0.1 eV were 0.4 off and the worst 1.7."}, "notes": ["Charges from +1 to −1 were calculated, in a supercell of 48 atoms whose images lie 11.2 Å apart. There, at one mean-value k-point, away from Γ, VASP relaxed eleven defect structures with PBEsol, and then, with r²SCAN+rVV10, the best at each charge that the defect held. A relaxation stops, often at its first step in the second functional, once it is predicted to gain under 4 meV more in the first or 8 meV in the second, and that gain is counted. One that runs out of steps may have up to 50 meV left. The size correction (after Kumagai and Oba) uses a static permittivity of 10.4 to 10.7 by axis.", "Only the nearest neighbours are listed, so longer bonds may be left out.", "A shallow level's depth isn't the hybrid's own, since the model takes its mass and permittivity from the study in r²SCAN.", "The remaining notes are on the crystal's structure and ground state.", "Without spin–orbit coupling, a narrow gap in r²SCAN+rVV10 of a compound of Sb, Te, Hg or Tl can be too wide as well as too narrow.", "With spin–orbit coupling a gap in r²SCAN+rVV10 is usually too narrow, so it needn't be nearer the real one than the gap without."], "caution": "Some of these results are doubtful; see the notes after them.", "structure": {"cell": {"a": 4.267, "c": 20.548}, "sites": [["Cd", "3a", 0, 0, 0], ["Al", "3a", 0, 0, 0.4883], ["Sb", "3a", 0, 0, 0.8657], ["S", "3a", 0, 0, 0.3769]], "relaxed_in": "r²SCAN+rVV10", "starting_structure": "a calculated one, made by putting other elements into a structure from the Materials Project or the Crystallography Open Database and relaxing it with the learned potential PET-OMat"}, "values": {"host_band_gap_eV": 1.25, "stable_charges": [1, 0], "transition_levels": [{"charges": "+1/0", "above_valence_band_eV": 1.23, "below_conduction_band_eV": 0.02, "kind": "shallow donor"}]}, "ground_state": {"method": "r²SCAN+rVV10", "program": "our DFT code", "energy_above_hull_meV_per_atom": 36, "magnetic_order": "none"}, "notes_on_the_results": {"notes": ["VASP then ran DD-RSH-CAM on two of the defect's structures and on the perfect cell, with the atoms held. Those are the states that were stable in r²SCAN or might become so, and the hybrid hasn't tested any other charge. The valence-band top is the perfect cell's highest level, moved by r²SCAN's step from its k-point to the true top, and the gap of 1.3 eV is DD-RSH-CAM's by our DFT code. These values leave out spin–orbit coupling, which narrows the ground state's gap by 0.20 eV. DD-RSH-CAM's share of exact exchange falls from 100% at short range to 13% at long range, which is the inverse of the crystal's electronic permittivity, and is half way between at 0.4 Å.", "As the Fermi level rises through the gap, the defect's charge goes from +1 to 0. (+1/0) is shallow: no deeper state of its electron was found, and a hydrogen-like model with a calculated band mass of 0.18 free-electron masses binds it by roughly 0.022 eV. No negative state was found to be stable in the gap.", "Counting from the valence-band top, the study from r²SCAN+rVV10's energies, in HSE06's gap of 1.0 eV, has (+1/0) shallow, about 0.022 eV from the conduction-band bottom by a hydrogen-like model.", "At a charge of +1, it has 1 S at 2.20 Å and 3 Sb at 2.58 Å, where Al had 1 S at 2.29 Å and 3 Sb at 2.62 Å.", "In DD-RSH-CAM some of the charge is in a band at a charge of 0, so that state is left out.", "At a charge of −1 the extra electrons spread widely from each of the search's usual starting structures that settled in PBEsol, whose conduction band lies too low. So four distorted starting structures were relaxed again at a k-point where that band lies 0.67 eV higher. The lowest structure that kept those electrons localised was relaxed in r²SCAN+rVV10 at the usual k-point, and kept them there too.", "These further numbers aren't settled. A state at a charge of 0 isn't counted, since some of the charge is in a band. If it is counted, then by DD-RSH-CAM's own states, at +1 and 0, (+1/0) lies 0.47 eV inside the conduction band. The energy of so spread an electron depends on the cell. At its one k-point, the perfect crystal's lowest empty level lies 0.86 eV above the conduction-band bottom, and the electron gains up to 0.22 eV by exchange with itself."]}, "run_times": {"this_property": ["Our DFT code, r²SCAN DFPT permittivity and Born charges with their ground state (4 atoms, 392 k-points, further k-points of its own for the field's response): 1.9 min on 4 vCPUs (Intel Xeon 6975P-C).", "Our DFT code, RPA@r²SCAN dielectric matrix at one q-point with its ground state (4 atoms, 4 k-points, 969 empty bands, 150 eV screening cutoff): 6 s on 16 vCPUs (AMD EPYC).", "Our DFT code, DD-RSH-CAM single point (4 atoms, 196 k-points): 35 s on 16 vCPUs (AMD EPYC).", "Our DFT code, DD-RSH-CAM's screened stand-in single point with band energies (4 atoms, 196 k-points, bands at 1 k-point): 48 s on 16 vCPUs (AMD EPYC).", "Our DFT code, r²SCAN single point, 2 runs (4 atoms): 5 s (108 k-points) and 8 s (392 k-points) on 4 vCPUs.", "Our DFT code, r²SCAN single point with band energies, 4 runs (4 atoms, 242 k-points): from 4 s (bands at 12 k-points) to 12 s (bands at 150 k-points) on 4 vCPUs, summing to 28 s.", "Our DFT code, HSE06 single point with band energies (4 atoms, 196 k-points, bands at 1 k-point): 20 s on 16 vCPUs (AMD EPYC 9R45).", "Our DFT code, r²SCAN single point with band energies (4 atoms, 196 k-points, bands at 4 k-points): 3 s on 4 vCPUs (Intel Xeon 6975P-C).", "Our DFT code, r²SCAN DFPT Γ-point phonons, permittivity and Born charges with their ground state (4 atoms, 392 k-points, further k-points of its own for the field's response): 3.9 min on 4 vCPUs (Intel Xeon Platinum 8259CL).", "pydefect, finite-size charge corrections, 12 runs: 2 to 3 s each on 4 vCPUs (AMD EPYC), summing to 32 s.", "Its runs, timed or not, include those on the perfect crystal, and the semilocal search for the defect's structures."]}}